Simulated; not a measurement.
{"formula": "CsBa2Zn2F9", "space_group": "R3m", "property": "Bader charges", "method": {"name": "r²SCAN, with Bader's analysis of the density", "program": "our DFT code", "known_error": "In our tests on over 100 crystals, our DFT code's and VASP's mean charges of an element differed by 0.01 e in the median, and by about 0.3 e at most, in perchlorates, where our DFT code's match a calculation with all the electrons."}, "notes": ["A Bader charge is not an oxidation state: in a salt it's usually smaller, and in an alloy it also counts how the atoms share the space.", "Our own script averages the atoms' charges, and gives any maximum of the density on a bond between two like atoms of a non-metal or metalloid to those atoms.", "The remaining notes are on the crystal's structure and ground state.", "The gap of a halide in r²SCAN is typically 25 to 35% too narrow, by our tests."], "values": {"mean_charges_e": {"Cs": 0.91, "Ba": 1.74, "Zn": 1.49, "F": -0.82}, "mean_basin_volumes_Å3": {"Cs": 27.4, "Ba": 23.1, "Zn": 8.7, "F": 13.5}}, "structure": {"cell": {"a": 5.901, "c": 21.1}, "sites": [["Cs", "3a", 0, 0, 0], ["Ba", "3a", 0, 0, 0.2162], ["Ba", "3a", 0, 0, 0.4242], ["Zn", "3a", 0, 0, 0.6111], ["Zn", "3a", 0, 0, 0.8245], ["F", "9b", 0.1592, 0.8408, 0.5455], ["F", "9b", 0.1615, 0.8385, 0.32], ["F", "9b", 0.1689, 0.8311, 0.7804]], "relaxed_in": "r²SCAN", "starting_structure": "a calculated one from the Materials Project"}, "ground_state": {"method": "r²SCAN", "program": "our DFT code", "energy_above_hull_meV_per_atom": 15, "magnetic_order": "none"}, "run_times": {"this_property": ["Our DFT code, r²SCAN single point with Bader charges (14 atoms, 196 k-points): 26 s on 4 vCPUs (Intel Xeon)."]}}